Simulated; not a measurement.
{"formula": "KU2Se6", "space_group": "Immm", "property": "band gap", "method": {"name": "HSE06, without phonons or spin–orbit coupling", "program": "dft", "known_error": "In our tests HSE06 left no gap in two magnets that are measured to have one of about 1 eV or more."}, "notes": ["The calculation keeps the crystal's symmetry, so it could miss a gap that needs orbitals or charges to order, or atoms to pair.", "The remaining notes are on the crystal's structure and ground state.", "A partly filled 5f shell has several states in r²SCAN, and a calculation can end in one that is up to 0.1 eV per atom above the lowest, with another gap and another ranking of the magnetic orders.", "The ground state's moments on uranium are the spins alone, without the orbital moments that spin–orbit coupling brings. The real moments on uranium, and their order, may be quite different, or they may vanish.", "r²SCAN puts the filled 5f levels of uranium too high and the empty ones too low, which can close a gap, and then makes its magnetic order unreliable.", "r²SCAN+rVV10 can give a metal moments that are too large, or that the real one lacks, and can choose the wrong order."], "caution": "Some of these results are doubtful; see the notes after them.", "structure": {"cell": {"a": 4.084, "b": 5.503, "c": 21.711}, "sites": [["K", "2a", 0, 0, 0], ["U", "4j", 0.5, 0, 0.3218], ["Se", "4i", 0, 0, 0.228], ["Se", "8l", 0, 0.2447, 0.3967]], "relaxed_in": "r²SCAN+rVV10", "starting_structure": "a measured one from the Crystallography Open Database"}, "values": {"band_gap_eV": 0.0}, "ground_state": {"method": "r²SCAN+rVV10", "program": "dft", "energy_above_hull_meV_per_atom": 0, "band_gap_eV": 0.0, "band_gap_with_spin_orbit_eV": 0.0, "magnetic_order": "ferromagnetic", "kind_of_order_is_decided_in_this_method": false}, "notes_on_the_results": {"notes": ["Neither spin has a gap at the Fermi level in HSE06.", "HSE06's state is the lower of two that were found with the d or f orbitals filled differently, by 1 meV per atom.", "The remaining notes are on the crystal's structure and ground state.", "The magnetic order is undecided, since the lowest states are too close to rank with confidence.", "Spin–orbit coupling takes the ground state's density of states at the Fermi level from 0.12 to 0.16 per eV per atom."]}, "run_times": {"this_property": ["HSE06 single point with band energies, 4 runs (9 atoms, 64 k-points, spin-polarised): from 5.4 min (bands at 8 k-points) to 11 min (bands at 7 k-points) on 16 vCPUs (AMD EPYC), summing to 34 min.", "PBEsol+U single point, 3 runs (9 atoms, 15 k-points, spin-polarised): 18 s to 1.9 min each on 4 vCPUs (AMD EPYC), summing to 2.5 min.", "PBEsol+U search for the lowest filling of the orbitals (9 atoms, 15 k-points, spin-polarised, light settings): 55 s on 4 vCPUs (AMD EPYC).", "Together these used 9.3 vCPU-hours."]}}